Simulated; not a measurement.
{"formula": "Ba2YSbO6", "space_group": "Fm-3m", "property": "point defect", "of": {"defect": "Sb vacancy"}, "method": {"name": "r²SCAN supercell at one k-point, searched from several starting structures in PBEsol, corrected for its size, and set against HSE06's band edges", "program": "VASP 6.6.1, with our DFT code for the band edges and the permittivity, our DFT code for the search for higher spins, and pydefect 0.10.1 for the correction", "known_error": "This sort of defect wasn't checked systematically, but donors' levels deeper than 0.1 eV were 0.4 eV from measured ones on average, and anion vacancies' 0.6 eV, and localised holes were up to 0.8 eV too deep; formation energies were 0.5 eV off for Schottky and Frenkel pairs, nearly all in halides, and a like calculation of neutral oxygen vacancies was 0.8 eV off."}, "notes": ["The remaining notes are on the crystal's structure and ground state.", "The gap in r²SCAN is typically 20 to 30% too narrow, by our tests."], "caution": "Some of these results are doubtful; see the notes after them.", "values": {"host_band_gap_eV": 5.72, "stable_charges": null, "transition_levels": [{"charges": "+3/+2", "above_valence_band_eV": 1.28, "below_conduction_band_eV": 4.44}, {"charges": "+2/+1", "above_valence_band_eV": null, "below_conduction_band_eV": null}, {"charges": "+1/0", "above_valence_band_eV": null, "below_conduction_band_eV": null}, {"charges": "0/-1", "above_valence_band_eV": null, "below_conduction_band_eV": null}, {"charges": "-1/-4", "above_valence_band_eV": null, "below_conduction_band_eV": null}, {"charges": "-4/-5", "above_valence_band_eV": null, "below_conduction_band_eV": null}], "formation_energy_with_fermi_level_at_valence_band_top_eV": {"+3": 2.82, "+2": 4.1, "+1": null, "0": 7.28, "-1": 8.91, "-2": null, "-4": null, "-5": null}, "formation_energy_with_fermi_level_in_mid_gap_eV": null, "growth_for_these_energies": {"favours_the_defect": "most", "chemical_potentials_from_elements_at_0_K_eV": {"Sb": -5.83}, "in_equilibrium_with": ["O₂ gas at 1000 K and 1 bar", "solid Ba₄YSbO₈ (structure by analogy)", "solid BaY₂O₄ from the Materials Project"]}, "opposite_growth": {"chemical_potentials_from_elements_at_0_K_eV": {"Sb": 0.0}, "in_equilibrium_with": ["elemental Sb"], "adds_to_formation_energy_eV": 5.83}, "unpaired_electrons": {"+3": 2, "+2": 1, "+1": 2, "0": 1, "-1": 0, "-4": null, "-5": null}}, "structure": {"cell": {"a": 8.434}, "sites": [["Ba", "8c", 0.25, 0.25, 0.25], ["Y", "4a", 0, 0, 0], ["Sb", "4b", 0.5, 0.5, 0.5], ["O", "24e", 0.2639, 0, 0]], "relaxed_in": "r²SCAN", "starting_structure": "a calculated one from the Materials Project"}, "ground_state": {"method": "r²SCAN", "program": "our DFT code", "energy_above_hull_meV_per_atom": 0, "magnetic_order": "none"}, "notes_on_the_results": {"notes": ["Charges from +3 to −5 were calculated, in a supercell of 60 atoms whose images lie 10.3 Å apart. There, at one mean-value k-point, away from Γ, VASP relaxed 66 defect structures with PBEsol, and then, with r²SCAN, the best at each charge that the defect held. A relaxation stops, often at its first step in the second functional, once it is predicted to gain under 4 meV more in the first or 8 meV in the second, and that gain is counted. One that runs out of steps may have up to 50 meV left. The size correction (after Kumagai and Oba) uses a static permittivity of 22.", "Aligned by the mean electrostatic potential, HSE06's valence-band top lies 0.79 eV below r²SCAN's, and its conduction-band bottom 0.27 eV above r²SCAN's, whose gap is 4.67 eV with the supercell's settings. These values leave out spin–orbit coupling, which hardly changes the ground state's gap. Unless it is said below, a deep level stays put while those edges move, so its depth changes by that edge's shift.", "At the level (−4/−5) the hole is localised on a single O (one with 4 Ba and 1 Y neighbours). Its energy is taken from the orbital that it empties, in the distorted cell with that orbital filled, since r²SCAN would spread it out, and moves with the valence-band top from r²SCAN to HSE06.", "At a charge of −5, its 6 nearest O (at first 1.99 Å away) move about 0.25 Å outwards. At a charge of −1, one O atom nearby moves 1.7 Å, and then has 2 O at 1.47 Å. At a charge of 0, with one unpaired electron and 64% of the atoms' spin on three O, one O atom nearby moves 1.6 Å, and then has 2 O at 1.44 Å. At a charge of +2, with one unpaired electron and 73% of the atoms' spin on two O, one O atom nearby moves 1.7 Å, and then has 2 O at 1.45 Å, while one other O atom moves 1.0 Å, and 5 atoms have between them formed 3 O–O bonds of 1.39 to 1.45 Å. At a charge of +3, with two unpaired electrons and 77% of the atoms' spin on three O, one O atom nearby moves 1.7 Å, and then has 2 O at 1.43 Å, while one other O atom moves 1.3 Å, and 5 atoms have between them formed 3 O–O bonds of 1.36 to 1.44 Å. At a charge of −4 the defect has the localised hole. 62% of its orbital is on one O, with 18% on one Y nearby. The O's bond to Y, of 2.08 Å, lengthens by 0.09 Å, and its 4 bonds to Ba, of 2.67 to 2.70 Å, lengthen by 0.11 Å.", "Where a closed shell's last filled and first empty orbitals lay close in energy and were at least partly localised, our DFT code relaxed it in r²SCAN both without spin and as a triplet. For the charge of +3, where they lay 0.19 eV apart, the triplet was then relaxed in VASP too, and there it lies 0.59 eV lower than the closed shell, and so takes its place. For the charge of +1, where they lay 0.15 eV apart, the triplet was then relaxed in VASP too, and there it lies 0.33 eV lower than the closed shell, and so takes its place. No state with opposed spins and no net moment was sought.", "At a charge of −3 or above, the vacancy's holes can bond the anions around it in many ways. So further starting structures brought those anions together, or moved one towards the empty site. The most promising new structures, if any, were also relaxed in r²SCAN, and count where it finds them clearly lower. A still lower one isn't ruled out. At a charge of −5 the correction for the cell's size is 4.7 eV. It takes the charge as a point, and hasn't been tested here at so high a charge, so what rests on that state is less sure than usual.", "This method gives each carrier all of its band edge's move from r²SCAN to HSE06, or none of it, though a carrier may really take a part. Carriers that several atoms near the defect share are given none, which may leave the calculated state too low at a charge of +3, +2, +1, 0, −2 and −3. So the energy at a charge of +1 or −3 turns on that, and isn't settled. That leaves the list of stable charges and the levels (+2/0) and (0/−1) unsettled.", "The state at a charge of +1 came out unstable beside a stable one with an odd electron, from whose structure it wasn't started. So a lower form or spin of it may have been missed, and its energy and levels aren't settled. With the Fermi level at the conduction-band bottom, Y on Sb's site and a distant vacancy of Y together seem to cost less, so there this vacancy may turn into such a pair. By this method a hole also traps itself in the perfect crystal, by 0.37 eV, so no more than the rest of its depth binds it to the defect.", "These numbers aren't settled, and are only for information. The charges that came out stable are +3, +2, 0, −1, −4 and −5. Counted from the valence-band top, the runs put the level (+2/0) at 1.59 eV and the level (0/−1) at 1.63 eV.", "O₂ is taken as no richer than at 1000 K and 1 bar, and all else is at 0 K. With the Fermi level near enough to the conduction-band bottom its energy is below zero, so it would form until it had pushed the Fermi level back.", "The size correction reaches 4.7 eV, so the energy at a charge of −5 is less sure. Its structure at a charge of +1 isn't described here, and may differ by bonds that are broken or made. Each charge's spin was chosen at a k-point that splits degenerate levels, and in PBEsol unless another came close there or a triplet was run as above, so a higher one may be the true one. Only the nearest neighbours are listed, so longer bonds may be left out. HSE06 often makes so wide a gap too narrow, by a few tenths of an eV or, in the widest, by over 2 eV, so levels may lie further from one edge or both than is given, and one just inside the true gap may be missed. The edges' error also passes into the formation energies of charged states, and of those with a shallow or localised carrier.", "Separate calculations, on this crystal or similar ones, suggest that, at a charge of −2, −3, −4 or −5, the vacancy may have a lower structure than this search found, in which an atom of another element has left its own site for the empty one. So the values that this is estimated to change most aren't given, and others may be off by some tenths of an eV. The other values and notes are for the structures that were found, which may persist behind a barrier that wasn't calculated."]}, "run_times": {"this_property": ["Our DFT code, HSE06 single point with band energies (10 atoms, 4×4×4 k-mesh, bands at 1 k-point): 16 s on 16 vCPUs (AMD EPYC).", "Our DFT code, r²SCAN single point with band energies (10 atoms, 5×5×5 k-mesh, bands at 4 k-points): 8 s on 4 vCPUs (Intel Xeon).", "Our DFT code, r²SCAN DFPT Γ-point phonons, permittivity and Born charges with their ground state (10 atoms, 4×4×4 k-mesh, further k-points of its own for the field's response): 40 s on 4 vCPUs (AMD EPYC).", "pydefect, finite-size charge corrections, 87 runs: 2 to 6 s each on 4 vCPUs, summing to 4.3 min.", "Our DFT code, r²SCAN relaxation of a supercell's atoms, to compare its spins, 4 runs (59 atoms, 1 k-point): from 2.1 min (4 steps) to 14 min (spin-polarised, 6 steps) on 4 vCPUs (Intel Xeon), summing to 27 min.", "Its runs, timed or not, include those on the perfect crystal, and any on an element, but not those behind its hull of competing phases."]}}